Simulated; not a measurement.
{"formula": "CeMnGe", "space_group": "P4/nmm", "property": "magnetic ground state among collinear orders", "method": {"name": "r²SCAN", "program": "dft", "known_error": "On compounds of Ce, Yb and the actinides in our tests, it told rightly whether a magnet has a net moment or is an antiferromagnet in 29 of 41, and gave moments to 30 of 43 that have no magnetic order."}, "notes": ["The moments are spins alone, and a site's is that within a sphere whose radius is about 0.4 of its atom's shortest bond.", "r²SCAN leaves the 4f electron of trivalent Ce at the Fermi level, which can make an insulator a metal. A partly filled 4f shell has several states in r²SCAN, and a calculation can end in one that is up to 0.1 eV per atom above the lowest.", "r²SCAN can give a metal moments that are too large, or that the real one lacks, and can choose the wrong order.", "r²SCAN's large moments on Mn made several metals' volumes over 5% too large in our tests.", "The moment on Ce is the spin alone, without the orbital moment, which opposes the spin and is usually larger."], "caution": "Some of these results are doubtful; see the notes after them.", "structure": {"origin_choice": 2, "cell": {"a": 4.205, "c": 7.432}, "sites": [["Ce", "2c", 0.25, 0.25, 0.3401], ["Mn", "2a", 0.75, 0.25, 0], ["Ge", "2c", 0.25, 0.25, 0.7895]], "relaxed_in": "r²SCAN", "starting_structure": "a calculated one from the Materials Project"}, "values": {"magnetic_order": "antiferromagnetic", "kind_of_order_is_decided_in_this_method": true, "net_moment_μB_per_formula_unit": 0.0, "site_moments_μB": {"Ce": [1.21, -1.21], "Mn": [3.8, -3.8]}, "list_of_orders": [{"order": "the ground state's order (spins opposed in all of the Mn–Mn pairs at 2.98 Å, all at 7.48 Å and none of the Ce–Ce pairs at 3.78 Å)", "energy_meV_per_magnetic_atom": -117}, {"order": "spins opposed in all of the Mn–Mn pairs at 2.98 Å, none at 7.48 Å and none of the Ce–Ce pairs at 3.78 Å", "energy_meV_per_magnetic_atom": -103}, {"order": "spins opposed in all of the Mn–Mn pairs at 2.98 Å, none at 7.48 Å and all of the Ce–Ce pairs at 3.78 Å (1.0 μB on Ce)", "energy_meV_per_magnetic_atom": -94}, {"order": "Ce opposed to Mn", "energy_meV_per_magnetic_atom": -14.2}, {"order": "parallel spins", "energy_meV_per_magnetic_atom": 0}]}, "measured": ["The measured magnetic order of its Ce atoms is antiferromagnetic, with antiferromagnetic Mn layers and ferromagnetic Ce layers, at 2 K, by neutron diffraction, on a powder (Welter et al., Journal of Alloys and Compounds, 1995).", "The measured ordered moment of its Ce atoms is 2.2 ± 0.1 μB, at 2 K, by neutron diffraction, on a powder (Welter et al., Journal of Alloys and Compounds, 1995). In Ce the orbital moment opposes the spin and is often the larger, so the measured moment can't be compared with a calculated spin, and any nearness of the two is chance.", "A real order can be non-collinear, or repeat over a longer distance than any of the few arrangements that are calculated.", "An ordered moment that is measured by neutrons includes the orbital part, and in an antiferromagnet is lowered by zero-point fluctuations of the spins, while a calculated one is the spin within a sphere."], "ground_state": {"method": "r²SCAN", "program": "dft", "energy_above_hull_meV_per_atom": 0}, "notes_on_the_results": {"notes": ["By their coarse meshes of k-points, the list's energies can be several meV off.", "Mn spins are opposed in all of the Mn–Mn pairs at 2.97 Å and in none at 4.21 Å. Ce spins are parallel out to 4.21 Å, and opposed in all of the Ce–Ce pairs at 5.86 Å and in none at 5.95 Å.", "This is the lowest state found from 14 collinear starts. The list's distances and energies, per Ce or Mn atom, are from rougher runs with fewer k-points, on the structure relaxed from parallel spins. With the two compared states relaxed and with the full k-points, this state lies 126 meV per Ce or Mn atom below parallel spins. The list leaves out further states, from −43 up.", "In its magnetic order, a distortion strains the crystal by up to 0.7% and shifts atoms by up to 0.03 Å, which is averaged out in the structure that is given."]}}